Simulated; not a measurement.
{"formula": "Hf2Nb4In3C3", "space_group": "C2/c", "property": "orbital make-up of the electronic states", "method": {"name": "r²SCAN, with Löwdin's projections of the states", "program": "our DFT code", "known_error": "In our tests on 61 crystals, our DFT code and VASP agreed within 0.05 eV on a centre and 1 point on a share nine times in ten, but another choice of orbitals often changes a share by 10 to 60% of itself, and typically moves a centre by 0.1 eV, or by 0.3 for an early metal's d and 0.7 for a metal's p."}, "notes": ["Our DFT code projects the states on free atoms' orbitals, made orthogonal by Löwdin's method, and our own script averages over energy, so counts and shares are approximate.", "A shell's centre is the mean energy of the middle 80% of its filled states, over all its element's atoms, and its marks are the means around their 10% and 90% points. Its count includes its share of the bonds, so a formally empty shell has one too.", "Energies are from the Fermi level, and states are counted down to −17 eV. A shell may have gaps between its marks, so its centre is a mean and needn't be a level. Weight in a distant band can pull a mark far out, and the centre too.", "Densities of states are of both spins, and are converged to about 5%, except beside narrow peaks and in dips. Those at the Fermi level are averaged over about 0.1 eV, so beside a steep edge they take in its tail.", "The rest of the states lies in shells that aren't named, such as most elements' outer s, or in no orbital, as between the atoms. Most metals' empty p shells aren't projected on, so their neighbours' counts and shares take in part of that weight.", "These states are calculated without spin–orbit coupling, which would split Hf 5d and In 5p."], "structure": {"cell": {"a": 9.613, "b": 5.553, "c": 14.991, "beta": 102.38}, "sites": [["Hf", "8f", 0.0525, 0.0823, 0.9116], ["Nb", "8f", 0.1102, 0.4136, 0.0809], ["Nb", "8f", 0.2244, 0.4179, 0.4189], ["In", "4e", 0, 0.5682, 0.25], ["In", "8f", 0.1747, 0.091, 0.2508], ["C", "4c", 0.25, 0.25, 0], ["C", "8f", 0.0839, 0.2516, 0.5]], "relaxed_in": "r²SCAN", "starting_structure": "a calculated one from the Open Quantum Materials Database"}, "values": {"filled_shells": {"Hf 5d": {"electrons_per_atom": 3.0, "centre_eV": -3.13, "lower_mark_eV": null, "upper_mark_eV": -0.7}, "Nb 4d": {"electrons_per_atom": 4.1, "centre_eV": -3.08, "lower_mark_eV": null, "upper_mark_eV": -0.7}, "In 5s": {"electrons_per_atom": 1.1, "centre_eV": -5.93, "lower_mark_eV": -8.7, "upper_mark_eV": -2.6}, "In 5p": {"electrons_per_atom": 2.2, "centre_eV": -3.2, "lower_mark_eV": null, "upper_mark_eV": -1.3}, "C 2p": {"electrons_per_atom": 3.2, "centre_eV": -4.47, "lower_mark_eV": -5.9, "upper_mark_eV": -3.1}}, "states_at_the_fermi_level_per_eV_per_atom": 0.32, "mean_states_per_eV_per_atom_in_ranges_from_the_fermi_level": {"−1.5 to 0 eV": 0.36, "−0.3 to 0 eV": 0.27, "0 to 0.3 eV": 0.41, "0 to 1.5 eV": 0.51}, "shares_at_the_fermi_level_percent": {"Nb 4d": 62, "Hf 5d": 18, "In 5p": 11, "C 2p": 5, "In 5s": 1, "the rest": 3}, "states_at_the_fermi_level_per_eV_per_atom_of_its_element": {"Hf 5d": 0.35, "Nb 4d": 0.6, "In 5s": 0.01, "In 5p": 0.14, "C 2p": 0.061}}, "ground_state": {"method": "r²SCAN", "program": "our DFT code", "energy_above_hull_meV_per_atom": 0, "magnetic_order": "none"}, "notes_on_the_results": {"notes": ["Part of Hf 5d lies far down, among the s bands, which pull its lower mark down to −8.5 eV, so that isn't given as a value.", "Part of Nb 4d lies far down, among the s bands, which pull its lower mark down to −7.5 eV, so that isn't given as a value.", "Part of In 5p lies far down, among the s bands, which pull its lower mark down to −7.4 eV, so that isn't given as a value.", "Within 1.5 eV of the Fermi level the density of states, per eV and atom and averaged over about 0.1 eV, is highest (0.64) at the upper end of that range. Within 1.5 eV of the Fermi level it is lowest (0.25) at −0.15 eV."]}, "run_times": {"this_property": ["Our DFT code, r²SCAN single point with density of states (24 atoms, 8×8×8 k-mesh, 14×14×14 k-mesh for the density of states): 6.8 min on 16 vCPUs (AMD EPYC)."]}}